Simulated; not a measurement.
{"formula": "ScV2Fe9", "space_group": "R-3m", "property": "electric field gradients and quadrupole couplings", "method": {"name": "r²SCAN", "program": "dft", "known_error": "In our tests on 74 crystals, none a known magnet or with a U, 83 quadrupole couplings lay typically 10% from the measured ones, but small ones can be far off, and in four salts with nearly degenerate d orbitals Fe's Mössbauer splittings were mostly 1.6 to 3 times too large."}, "notes": ["The gradients are for atoms at rest. Vzz is the tensor's principal value of largest size. A coupling is the size of eQVzz/h, for the isotope's tabulated quadrupole moment Q (Stone, IAEA, INDC(NDS)-0833, 2021). A site's number counts its element's sites in the structure's order.", "At Sc, Fe1, Fe2 and Fe3, a coarser mesh of k-points may change the gradient by up to a quarter, or by 0.04 × 10²¹ V/m² where it is small.", "The gradients are those of the magnetic state, whose order, uneven filling of the orbitals or slight distortion can give a site a gradient or an asymmetry that the structure's symmetry forbids. Where it makes a site's atoms differ, the largest is given. An NQR line leaves out the hyperfine field of that order, which would split it.", "The remaining notes are on the crystal's structure and ground state.", "r²SCAN puts the magnetic metals Cr, Fe and Co too low in energy beside many of their compounds, so one that has been made can seem unstable, most of all where that element is among its competing phases.", "r²SCAN can give a metal moments that are too large, or that the real one lacks, and can choose the wrong order."], "values": {"sites": {"Sc": {"Vzz_1e21_V_per_m2": 3.18, "asymmetry": 0.0, "isotope": "45Sc", "quadrupole_coupling_size_MHz": 16.9, "highest_NQR_line_MHz": 3.62}, "V": {"Vzz_1e21_V_per_m2": 0.78, "asymmetry": 0.0, "Vzz_axis": "along c", "isotope": "51V", "quadrupole_coupling_size_MHz": 0.981, "highest_NQR_line_MHz": 0.21}, "Fe1": {"Vzz_1e21_V_per_m2": -8.55, "asymmetry": 0.0}, "Fe2": {"Vzz_1e21_V_per_m2": -5.94, "asymmetry": 0.0}, "Fe3": {"Vzz_1e21_V_per_m2": -7.07, "asymmetry": 0.45}}}, "structure": {"cell": {"a": 4.854, "c": 23.448}, "sites": [["Sc", "3a", 0, 0, 0], ["V", "6c", 0, 0, 0.1437], ["Fe", "3b", 0, 0, 0.5], ["Fe", "6c", 0, 0, 0.333], ["Fe", "18h", 0.1659, 0.8341, 0.2474]], "relaxed_in": "r²SCAN", "starting_structure": "a calculated one from the Alexandria database"}, "ground_state": {"method": "r²SCAN", "program": "dft", "energy_above_hull_meV_per_atom": 100, "magnetic_order": "ferrimagnetic"}, "notes_on_the_results": {"notes": ["By Löwdin's projections, V's d orbitals hold 3.83 electrons, and dxy + dx²−y² − (dxz + dyz)/2 − dz² is +0.03, with z along the axis of Vzz. These counts move charge from anions to cations, so they compare only between sites with like neighbours, and to about 0.03 electron. A positive imbalance makes Vzz more positive, but uneven p orbitals, which aren't counted, often outweigh it."]}, "run_times": {"this_property": ["r²SCAN single point with electric field gradients, 2 runs (12 atoms, spin-polarised): 44 s (1,323 k-points) and 49 s (500 k-points) on 16 vCPUs (Intel Xeon).", "r²SCAN single point (12 atoms, 500 k-points, spin-polarised): 34 s on 16 vCPUs (Intel Xeon).", "Together these used 34 vCPU-minutes."]}}